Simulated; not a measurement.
{"formula": "PtO2", "space_group": "Pa-3", "property": "refractive index and optical absorption", "method": {"name": "r²SCAN by independent particles, moved to HSE06's gap, without excitons, local fields, phonons or spin–orbit coupling", "program": "dft", "known_error": "In our tests on 54 crystals with direct gaps over 1.2 eV, it missed the refractive index measured below the gap by 3% on average, while Abbe numbers were about a quarter too high, and absorption near the edge was often only half the measured."}, "notes": ["The onsets share the error of HSE06's gap. We have no test on such crystals, and in our tests on nine compounds of Pd, Pt or Ir without moments, none an oxide, fluoride or chloride, HSE06 missed the measured gap by 0.3 eV on average, either way.", "Coordinates of k are in the reciprocal axes of the conventional cell.", "The remaining notes are on the crystal's structure and ground state.", "A real form can lie above another if it is made at high pressure or temperature. DFT can also misrank two forms, as r²SCAN puts rutile above anatase, and hcp Co above bcc."], "caution": "Some of these results are doubtful; see the notes after them.", "values": {"refractive_index_at_long_wavelengths": 3.26, "electronic_permittivity": 10.6, "refractive_index_at_589_nm": 3.19, "abbe_number": null, "onset_of_direct_absorption_at_1_per_μm_eV": 1.59, "onset_above_band_gap_eV": 0.35, "onset_of_direct_absorption_at_10_per_μm_eV": 1.61, "direct_absorption_at_589_nm_per_μm": 22, "efficiency_of_an_ideal_solar_cell_0.5_μm_thick_by_direct_absorption_percent": 22.3}, "structure": {"cell": {"a": 4.919}, "sites": [["Pt", "4a", 0, 0, 0], ["O", "8c", 0.3443, 0.3443, 0.3443]], "relaxed_in": "r²SCAN", "starting_structure": "a calculated one from the Materials Project"}, "ground_state": {"method": "r²SCAN", "program": "dft", "energy_above_hull_meV_per_atom": 54, "magnetic_order": "none"}, "notes_on_the_results": {"notes": ["Every transition is moved up by 1.11 eV, which makes the least direct gap 1.59 eV, as in HSE06. The band gap in HSE06 is 1.25 eV, and without phonons nothing is absorbed between the two.", "The transition across r²SCAN's least direct gap, at a point near k = (0.08, 0.08, 0.08), is weak: its Kane energy 2|p|²/m is 0.03 eV, as a mean over polarisations. The first transition at that point whose mean Kane energy is 1 eV or more lies 2.58 eV higher. But absorption is strong just above that gap, so the transition across the least direct gap doesn't describe the edge.", "Up to 9 eV, the mean ε₂, smoothed, has peaks of 6.8 at 1.8 eV, 4.7 at 3.4 eV, 13 at 5.3 eV and 13 at 6.4 eV.", "Light of 589 nm lies above the direct gap, so the index there is the real part of a complex one, which we haven't tested and which can change fast with the wavelength. The index doesn't rise from 656 nm to 486, where it is 3.48 and 3.03, so it has no Abbe number.", "Sunlight (AM1.5G) offers 37.7 mA/cm² above the band gap of 1.25 eV, of which a film 500 nm thick on a mirror, with no reflection at its front, absorbs 25.8 by direct transitions. With only the radiative loss of a perfect absorber with that gap, a film's efficiency would be 22.3%. With so indirect a gap a real film also absorbs with a phonon's help, as silicon does, and could be far more efficient. That is as uncertain as the absorption near the edge.", "The shift exceeds the gap that it corrects, so the strength of the absorption near the edge is uncertain. If p, d or f levels of Pt form a band edge, spin–orbit coupling mixes them, which can brighten a weak or forbidden transition, though not one that parity forbids.", "Spin–orbit coupling, which is left out, narrows the band gap by 0.20 eV, but hardly changes the least direct one.", "The remaining notes are on the crystal's structure and ground state.", "The crystal lies 54 meV per atom above another structure of this formula, a measured one (COD 1530633) in space group Pnnm.", "In r²SCAN, a gap as narrow as this crystal's is often half the real one, or less."]}, "run_times": {"this_property": ["HSE06 single point with band energies (12 atoms, 128 k-points, bands at 3 k-points): 20 s on 16 vCPUs (AMD EPYC).", "r²SCAN single point with independent-particle optics, 2 runs (12 atoms, 500 k-points): 11 s (1 k-point for the optics, 34 empty bands) and 2.0 min (50 empty bands) on 4 vCPUs (AMD EPYC).", "Together these used 14 vCPU-minutes."]}}